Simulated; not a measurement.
{"material": "amorphous SiO₂/largely crystalline HfO₂ with an oxide layer of 75% Al and 25% Sr", "family": "dipole layers between amorphous silica and largely crystalline hafnia", "design": {"dopant": "Al", "codopant": "Sr", "share": 25}, "added_cations_1e14_per_cm2": {"Al": 5.44, "Sr": 1.81}, "method": "Learned potentials made this structure. NEP89 quenched the two films, and PET-MAD relaxed them, and then, with every mass set to 25 u, melted the middle of the stack at 5000 K, held it at 3200 K for 4.5 ps, cooled it to 1400 K in 9 ps and then to 100 K, and relaxed it. r²SCAN at 500 eV (PAW, Γ point, dipole correction) then relaxed it for up to 12 steps, towards 0.12 eV/Å. Atoms tagged 0 stayed where the potentials put them, and those tagged 2 moved as one body. The undoped stacks' and crystalline oxides' values were calculated beforehand in the DFT code, with the same PAW files. A threshold shift is the vacuum step of a blank, which is the same stack with a layer of HfO₂, less this stack's.", "check_against_measurements": "This method missed its check: for six elements, differences between mean shifts were 0.32 V off, where 0.25 was allowed and predicting no change gives 0.44. That supports a large change's direction, and not its size. The other quantities are unchecked. Measured with Al alone, in other stacks: +40 mV for each 10¹⁴/cm² (Suarez-Segovia et al., IEEE Electron Device Letters), and +0.12 V for 0.56 nm of its oxide (Zheng et al., IEEE Transactions on Electron Devices, 2022). Measured with Sr alone, in other stacks: the most negative of five caps of unknown dose (Kirsch et al., Applied Physics Letters, 2008), whose shifts were 0.25 to 0.6 V in size (Sivasubramani et al., VLSI Symposium 2007).", "limits": "There is no silicon channel, gate metal or fixed charge, and the layer was put at the interface by hand. The potentials have no explicit long-range electrostatics. PET-MAD's energies favour large dipoles more than r²SCAN's do, so it probably exaggerates differences between layers. The slab's free faces can set its gap. The melt's height is fixed by an assumed volume for each oxide, which the added thickness mostly repeats.", "note": "This is one small glass. Its step scatters from glass to glass by 0.6 to 1.2 V, depending on the layer, so only the mean of many is a prediction. A state's shares are as the DFT code divides it among the atoms, and another division would give other shares.", "zero_of_the_shifts": "The blank only adds HfO₂ to HfO₂, which should shift nothing, yet its vacuum step lies 0.26 ± 0.05 V from that of the stack with no layer, for an unknown cause. So the zero of these shifts is unsure by about that much, and those from the blank were mostly more negative than the measured ones. This layer's mean shift is negative from the blank and positive from the stack with no layer, so the calculation doesn't show which way it moves a threshold.", "threshold_shift_of_all_cells_V": {"mean": -0.218, "standard_error": 0.081, "cells": 128, "mean_from_the_stack_with_no_layer": 0.046}, "r2SCAN": {"vacuum_step_hafnia_less_silica_eV": -3.828, "slab_gap_eV": 1.704, "highest_filled_state_shares": {"O": 0.95, "Si": 0.03, "Hf": 0.0, "Al": 0.0, "Sr": 0.02}, "lowest_empty_state_shares": {"O": 0.49, "Si": 0.0, "Hf": 0.51, "Al": 0.0, "Sr": 0.0}, "threshold_shift_V": 2.153, "largest_force_left_eV_per_angstrom": 0.092, "dopants": {"Al": {"effective_coordination_number": 4.03, "oxygen_bond_angstrom": 1.779, "share_of_its_oxygens_on_Si": 0.52, "share_of_its_oxygens_on_Hf": 0.52}, "Sr": {"effective_coordination_number": 2.47, "oxygen_bond_angstrom": 2.379, "share_of_its_oxygens_on_Si": 1.0, "share_of_its_oxygens_on_Hf": 0.33}}, "Si_O_Si_bridges": 39, "oxygens_on_one_Si": 18, "O_O_bonds": 0}, "structure_from_the_learned_potentials": {"cell_angstrom": [10.5, 10.5, 29.0], "elements": "O O O Si O O O Si Si Si O O O O Si O O O O O O O O O O Si Si O O O Si Si O Si O O Si O O O Si Si Si O Si O O Si O O O O O O O O Si O Si O O Si Si O Si O Si Si O Si O O O Hf O O Hf O O Hf O O O Hf O O Hf Hf Hf O O Hf Hf O O O Hf Hf O O O O O O O Hf O Hf Hf Hf O O O O O O O Hf O O Hf O O Hf O Hf O O O Hf Hf O Hf O O O O O O O O Hf Hf O Al Al Al Al O Al O O O O Sr O Al O O O O O Sr", "tags": "1001110110101101100000101001101011100010000010100111001000101100001101112212211111121222211122112122221221111212122211112211211111112121122221211111111111111111111", "positions_angstrom": [[8.364, 9.245, 12.105], [8.244, 7.063, 5.303], [1.873, 1.411, 7.122], [2.225, 4.375, 10.731], [1.699, 4.003, 12.199], [2.208, 5.973, 10.267], [1.326, 9.439, 7.391], [4.739, 5.499, 14.456], [10.363, 2.892, 9.69], [7.905, 9.722, 8.598], [6.033, 2.932, 9.999], [9.821, 8.393, 6.581], [7.013, 9.697, 9.94], [8.98, 3.594, 16.291], [4.308, 3.884, 6.511], [0.591, 9.208, 11.703], [2.78, 0.336, 12.035], [9.495, 9.501, 8.928], [7.973, 9.884, 5.388], [5.726, 4.216, 5.788], [7.394, 2.097, 5.655], [3.8, 10.243, 7.616], [10.107, 9.454, 14.099], [7.485, 3.846, 7.704], [4.879, 6.781, 13.444], [7.238, 3.66, 6.092], [0.405, 1.994, 6.871], [1.397, 3.474, 9.686], [7.455, 5.844, 9.547], [1.698, 5.361, 7.858], [3.364, 7.552, 13.386], [2.68, 9.256, 8.239], [3.804, 3.987, 10.645], [2.166, 9.519, 11.388], [10.097, 2.022, 10.971], [7.784, 0.582, 7.718], [1.443, 4.853, 6.328], [3.001, 4.612, 5.817], [7.103, 3.66, 12.47], [8.394, 4.509, 5.313], [8.338, 4.94, 8.562], [3.43, 1.327, 7.512], [1.965, 6.646, 8.797], [0.536, 7.417, 8.854], [7.114, 10.135, 11.506], [4.382, 4.26, 8.115], [9.366, 4.185, 9.597], [0.031, 8.687, 7.984], [7.431, 8.528, 7.56], [2.367, 9.578, 9.793], [3.106, 8.322, 12.015], [5.717, 9.915, 12.289], [0.649, 3.451, 6.235], [0.347, 5.81, 5.524], [7.503, 1.224, 11.55], [4.195, 2.248, 6.424], [9.213, 5.822, 5.839], [9.158, 5.789, 7.466], [6.512, 2.526, 11.49], [9.852, 1.128, 5.991], [2.306, 6.388, 13.601], [9.849, 8.82, 12.652], [8.248, 0.815, 6.164], [3.086, 7.684, 8.178], [8.273, 8.459, 6.144], [10.147, 2.132, 8.267], [9.946, 6.331, 14.315], [4.539, 3.279, 9.41], [3.798, 1.894, 8.984], [0.085, 10.442, 15.285], [10.486, 4.874, 13.893], [3.917, 5.946, 15.815], [9.233, 1.133, 21.421], [5.309, 9.97, 22.122], [1.097, 4.662, 18.006], [4.035, 2.827, 23.32], [5.508, 6.29, 21.809], [0.342, 10.273, 19.53], [9.591, 7.945, 20.914], [5.428, 2.794, 14.284], [4.651, 8.184, 17.488], [6.245, 4.222, 17.587], [8.506, 1.871, 18.162], [2.928, 7.852, 23.066], [2.293, 7.092, 17.312], [1.141, 4.503, 21.626], [5.402, 2.757, 21.779], [7.862, 1.09, 22.958], [0.471, 6.499, 21.609], [5.189, 2.028, 12.339], [6.055, 2.873, 19.688], [10.035, 3.376, 18.091], [2.688, 4.506, 22.929], [3.489, 9.807, 23.514], [9.057, 3.978, 21.205], [7.416, 6.781, 20.701], [0.07, 2.701, 21.886], [1.735, 0.896, 18.747], [6.108, 8.238, 22.611], [6.957, 6.078, 23.307], [3.895, 4.41, 21.284], [6.423, 4.476, 21.402], [4.011, 4.27, 13.738], [8.822, 9.611, 22.92], [1.234, 8.448, 22.156], [2.271, 4.167, 19.675], [3.197, 2.363, 19.283], [4.609, 10.013, 18.2], [4.773, 2.866, 17.982], [8.084, 7.712, 22.481], [5.923, 1.038, 17.825], [9.231, 2.76, 23.439], [8.709, 4.77, 18.65], [1.558, 2.836, 23.492], [1.659, 6.261, 23.37], [1.212, 0.844, 21.951], [0.81, 9.584, 16.47], [6.854, 4.964, 19.357], [1.997, 3.975, 15.454], [6.956, 2.089, 15.232], [10.32, 9.94, 21.358], [3.962, 7.88, 21.408], [2.937, 9.417, 19.162], [2.544, 1.922, 15.654], [6.246, 0.147, 23.697], [7.655, 5.194, 16.388], [10.09, 7.522, 18.144], [0.702, 2.676, 19.779], [8.086, 9.654, 19.167], [3.472, 7.411, 19.34], [7.204, 0.886, 19.377], [8.446, 6.251, 14.935], [7.995, 4.404, 22.805], [3.266, 0.754, 17.245], [6.526, 1.029, 21.393], [1.984, 6.326, 20.102], [1.076, 1.064, 14.608], [6.756, 2.842, 23.288], [9.387, 6.136, 22.817], [3.912, 1.031, 21.444], [4.114, 6.118, 23.328], [8.449, 7.75, 19.048], [2.788, 1.226, 23.09], [3.562, 4.652, 18.168], [3.608, 7.641, 16.195], [2.443, 5.138, 16.81], [8.241, 1.913, 16.349], [0.666, 7.874, 16.866], [9.254, 0.708, 15.715], [4.347, 0.496, 12.716], [4.019, 1.206, 14.349], [9.729, 7.203, 12.905], [3.411, 8.506, 14.723], [7.266, 6.625, 17.84], [9.687, 2.583, 13.079], [0.401, 6.945, 15.446], [1.815, 4.737, 13.757], [5.572, 9.855, 19.918], [5.116, 6.267, 19.728], [4.351, 2.945, 16.079], [6.161, 4.876, 14.94], [0.985, 1.964, 17.248], [7.354, 6.082, 11.771]]}, "structure_after_r2SCAN": {"cell_angstrom": [10.5, 10.5, 29.0], "elements": "O O O Si O O O Si Si Si O O O O Si O O O O O O O O O O Si Si O O O Si Si O Si O O Si O O O Si Si Si O Si O O Si O O O O O O O O Si O Si O O Si Si O Si O Si Si O Si O O O Hf O O Hf O O Hf O O O Hf O O Hf Hf Hf O O Hf Hf O O O Hf Hf O O O O O O O Hf O Hf Hf Hf O O O O O O O Hf O O Hf O O Hf O Hf O O O Hf Hf O Hf O O O O O O O O Hf Hf O Al Al Al Al O Al O O O O Sr O Al O O O O O Sr", "tags": "1001110110101101100000101001101011100010000010100111001000101100001101112212211111121222211122112122221221111212122211112211211111112121122221211111111111111111111", "positions_angstrom": [[8.376, 9.504, 12.103], [8.244, 7.063, 5.303], [1.873, 1.411, 7.122], [2.214, 4.417, 10.732], [1.677, 4.161, 12.239], [2.225, 6.003, 10.272], [1.326, 9.439, 7.391], [4.803, 5.867, 14.374], [10.357, 2.889, 9.683], [7.905, 9.722, 8.598], [6.033, 3.047, 9.946], [9.821, 8.393, 6.581], [7.012, 9.768, 9.949], [9.004, 4.049, 16.165], [4.308, 3.884, 6.511], [0.624, 9.539, 11.654], [2.835, 0.581, 11.99], [9.495, 9.501, 8.928], [7.973, 9.884, 5.388], [5.726, 4.216, 5.788], [7.394, 2.097, 5.655], [3.8, 10.243, 7.616], [10.128, 9.866, 14.032], [7.485, 3.846, 7.704], [4.929, 7.124, 13.339], [7.238, 3.66, 6.092], [0.405, 1.994, 6.871], [1.376, 3.51, 9.714], [7.465, 5.874, 9.52], [1.698, 5.361, 7.858], [3.413, 7.868, 13.271], [2.68, 9.256, 8.239], [3.772, 3.976, 10.654], [2.195, 9.789, 11.317], [10.131, 2.028, 10.98], [7.784, 0.582, 7.718], [1.443, 4.853, 6.328], [3.001, 4.612, 5.817], [7.1, 3.874, 12.423], [8.394, 4.509, 5.313], [8.338, 4.94, 8.562], [3.43, 1.327, 7.512], [1.965, 6.646, 8.797], [0.536, 7.417, 8.854], [7.112, 10.337, 11.473], [4.382, 4.26, 8.115], [9.337, 4.17, 9.621], [0.031, 8.687, 7.984], [7.431, 8.528, 7.56], [2.36, 9.741, 9.736], [3.13, 8.56, 11.878], [5.732, 10.156, 12.302], [0.649, 3.451, 6.235], [0.347, 5.81, 5.524], [7.517, 1.417, 11.466], [4.195, 2.248, 6.424], [9.213, 5.822, 5.839], [9.158, 5.789, 7.466], [6.545, 2.717, 11.426], [9.852, 1.128, 5.991], [2.352, 6.716, 13.546], [9.888, 9.179, 12.601], [8.248, 0.815, 6.164], [3.086, 7.684, 8.178], [8.273, 8.459, 6.144], [10.147, 2.132, 8.267], [9.996, 6.73, 14.276], [4.51, 3.292, 9.4], [3.798, 1.894, 8.984], [0.128, 10.87, 15.187], [10.48, 5.258, 13.846], [3.992, 6.385, 15.724], [9.251, 1.709, 21.315], [5.328, 10.545, 22.016], [1.113, 5.189, 17.886], [4.054, 3.403, 23.214], [5.527, 6.866, 21.704], [0.373, 10.822, 19.439], [9.612, 8.523, 20.82], [5.491, 3.157, 14.161], [4.698, 8.705, 17.363], [6.225, 4.816, 17.506], [8.531, 2.375, 18.062], [2.947, 8.428, 22.96], [2.37, 7.584, 17.208], [1.159, 5.079, 21.521], [5.421, 3.332, 21.673], [7.881, 1.666, 22.852], [0.49, 7.075, 21.503], [5.238, 2.25, 12.312], [6.098, 3.436, 19.594], [10.078, 3.867, 17.94], [2.707, 5.082, 22.823], [3.508, 10.383, 23.409], [9.078, 4.566, 21.104], [7.452, 7.357, 20.593], [0.089, 3.277, 21.78], [1.779, 1.432, 18.659], [6.126, 8.814, 22.505], [6.976, 6.653, 23.201], [3.913, 4.986, 21.178], [6.442, 5.051, 21.296], [4.101, 4.623, 13.655], [8.841, 10.187, 22.814], [1.253, 9.023, 22.051], [2.276, 4.721, 19.552], [3.216, 2.926, 19.171], [4.637, 10.527, 18.085], [4.808, 3.441, 17.88], [8.102, 8.287, 22.375], [5.913, 1.584, 17.754], [9.25, 3.336, 23.333], [8.724, 5.244, 18.496], [1.576, 3.412, 23.386], [1.678, 6.837, 23.264], [1.231, 1.42, 21.845], [0.877, 10.021, 16.359], [6.899, 5.538, 19.258], [2.049, 4.425, 15.384], [6.962, 2.474, 15.206], [10.338, 10.516, 21.252], [3.981, 8.456, 21.302], [2.986, 9.93, 19.073], [2.59, 2.361, 15.55], [6.265, 0.723, 23.591], [7.701, 5.658, 16.307], [10.168, 8.053, 18.096], [0.712, 3.234, 19.684], [8.12, 10.22, 19.084], [3.498, 7.936, 19.208], [7.209, 1.447, 19.276], [8.493, 6.74, 14.896], [8.013, 4.979, 22.699], [3.26, 1.223, 17.162], [6.544, 1.604, 21.287], [1.997, 6.885, 20.002], [1.105, 1.508, 14.528], [6.775, 3.418, 23.182], [9.406, 6.712, 22.711], [3.931, 1.606, 21.338], [4.132, 6.694, 23.222], [8.498, 8.324, 18.938], [2.806, 1.802, 22.984], [3.573, 5.208, 18.072], [3.691, 8.098, 16.066], [2.466, 5.648, 16.681], [8.295, 2.356, 16.246], [0.728, 8.328, 16.78], [9.31, 1.137, 15.66], [4.375, 0.75, 12.718], [4.048, 1.567, 14.314], [9.844, 7.568, 12.871], [3.464, 8.89, 14.561], [7.345, 7.154, 17.757], [9.792, 2.922, 12.973], [0.464, 7.288, 15.436], [1.788, 5.098, 13.683], [5.593, 10.41, 19.823], [5.149, 6.829, 19.628], [4.394, 3.386, 15.996], [6.245, 5.28, 14.849], [1.004, 2.455, 17.162], [7.37, 6.343, 11.657]]}, "run_times": ["melt and quench of 2 cells with the learned potential PET-MAD, 64 runs (163 atoms): 3,071 to 5,896 s each on 4 vCPUs (AMD EPYC, Intel Xeon).", "r²SCAN relaxation, 128 runs (163 atoms): 116 to 960 s each on 16 vCPUs (AMD EPYC, Intel Xeon).", "HSE06 single point, 4 runs (163 atoms): 497 to 855 s each on 16 vCPUs (AMD EPYC, Intel Xeon)."]}